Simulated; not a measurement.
{"formula": "ScCoNiP2", "space_group": "I-4m2", "property": "magnetic ground state among collinear orders", "method": {"name": "r²SCAN", "program": "dft", "known_error": "On metals of V to Ni other than oxides and halides in our tests, it told rightly whether a magnet has a net moment or is an antiferromagnet in 82 of 96, made strong magnets' net moments 14% too large on average, and gave moments to 13 of 22 that have no magnetic order. Its competing phases and elements may have used any of our builds. Put on one zero, their energies agreed within 0.13 meV per atom in nine of ten, but about one magnetic run in fifty ended in another state."}, "notes": ["The moments are spins alone, and a site's is that within a sphere whose radius is about 0.4 of its atom's shortest bond.", "r²SCAN puts the magnetic metals Cr, Fe and Co too low in energy beside many of their compounds, so one that has been made can seem unstable, most of all where that element is among its competing phases.", "Plain r²SCAN's moments in the antiferromagnetic metals that we tested were about right where the measured ones are large, but 1 to 2 μB too high where those are about 2 μB or less. Plain r²SCAN also gives moments, small or large, to many metals that have no magnetic order."], "caution": "Some of these results are doubtful; see the notes after them.", "structure": {"cell": {"a": 3.697, "c": 9.349}, "sites": [["Sc", "2a", 0, 0, 0], ["Co", "2c", 0, 0.5, 0.25], ["Ni", "2d", 0, 0.5, 0.75], ["P", "4e", 0, 0, 0.3819]], "relaxed_in": "r²SCAN", "starting_structure": "a calculated one from the Alexandria database"}, "values": {"magnetic_order": "antiferromagnetic", "kind_of_order_is_decided_in_this_method": true, "net_moment_μB_per_formula_unit": 0.0, "site_moments_μB": {"Co": [0.95, -0.95], "Ni": [0.32, -0.32]}, "list_of_orders": [{"order": "the ground state's order (spins opposed in none of the Co–Co pairs at 3.70 Å and all of the Co–Ni pairs at 4.66 Å)", "energy_meV_per_magnetic_atom": -38}, {"order": "parallel spins", "energy_meV_per_magnetic_atom": 0}, {"order": "spins opposed in all of the Co–Co pairs at 3.70 Å (no moment on Ni)", "energy_meV_per_magnetic_atom": 8.2}]}, "ground_state": {"method": "r²SCAN", "program": "dft", "energy_above_hull_meV_per_atom": 35}, "notes_on_the_results": {"notes": ["By their coarse meshes of k-points, the list's energies can be several meV off.", "Spins are parallel out to 5.23 Å, and opposed in all of the Co–Co pairs at 5.36 Å and in none at 7.39 Å. The spins form alternating (001) layers, 4.7 Å apart.", "This is the lowest state found from ten collinear starts. The list's distances and energies, per Co, are from rougher runs with fewer k-points, on the structure relaxed from parallel spins. With the two compared states relaxed and with the full k-points, this state lies 38 meV per Co below parallel spins. The list leaves out further states, from +46 up."]}}